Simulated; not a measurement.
{"series": "Capture at the levels of Cr_Zn in zinc-blende ZnSe", "what_changes": "the charge", "about": "These values are gathered from the members' own records, and the series may have further members that aren't given here. A pair of members is compared in the methods that have both. The methods disagree on it if two put it in opposite orders, each by more than any stated margin, and it's otherwise too close to tell if one is within that margin. Signs are counted likewise. A percentage is null where the mean size is within the margin. Agreement between methods doesn't show that they're right.", "quantities": [{"quantity": "the level above the valence band, in eV", "methods_and_checks": ["DFT, in supercells of 120 to 224 sites, with the screened hybrid HSE06, r²SCAN with 1/ε∞ of exact exchange (DD-r²SCAN), the middle-range hybrid HISS and plain r²SCAN. Each has its own band edges and its own curves, along the line between the two charges' minima. A small v is a vacancy. HSE06's levels passed their lab check, missing 55 measured ones, mostly in Si, Ge and GaN, by 0.13 eV on average (10% of the gap), while HISS's and r²SCAN's failed it. HSE06's differences within a host missed by 0.14 eV, nearly their own mean size, its only three in oxides were about 0.4 eV too shallow, and no gate oxide or silicon nitride was checked."], "members": [{"member": "(+1/0)", "HSE06": 0.46, "DD-r²SCAN": 0.64, "HISS": 0.32, "r²SCAN": 0.5}, {"member": "(0/-1)", "HSE06": 2.14, "DD-r²SCAN": 2.28, "HISS": 2.45, "r²SCAN": 1.69}], "agreement": {"margin": 0.03, "all methods": {"on_each_member's_sign": {"agree": 2, "disagree": 0}, "on_each_pair's_order": {"disagree": 0}}, "DD-r²SCAN against HSE06": {"on_each_member's_sign": {"agree": 2, "disagree": 0}, "on_each_pair's_order": {"disagree": 0}, "mean_difference": 0.16, "mean_absolute_difference_as_percent_of_the_mean_size": 12.3, "mean_absolute_difference_in_changes_between_members_as_percent_of_their_mean_size": 2.4}, "HISS against HSE06": {"on_each_member's_sign": {"agree": 2, "disagree": 0}, "on_each_pair's_order": {"disagree": 0}, "mean_difference": 0.085, "mean_absolute_difference_as_percent_of_the_mean_size": 17.3, "mean_absolute_difference_in_changes_between_members_as_percent_of_their_mean_size": 26.8}, "r²SCAN against HSE06": {"on_each_member's_sign": {"agree": 2, "disagree": 0}, "on_each_pair's_order": {"disagree": 0}, "mean_difference": -0.205, "mean_absolute_difference_as_percent_of_the_mean_size": 18.8, "mean_absolute_difference_in_changes_between_members_as_percent_of_their_mean_size": 29.2}}}, {"quantity": "the mean of the two charges' relaxation energies, in eV", "methods_and_checks": ["DFT, in supercells of 120 to 224 sites, with the screened hybrid HSE06, r²SCAN with 1/ε∞ of exact exchange (DD-r²SCAN), the middle-range hybrid HISS and plain r²SCAN. Each has its own band edges and its own curves, along the line between the two charges' minima. A small v is a vacancy. These missed their lab check: 20 in HSE06, mostly in GaN, were too large by 0.17 eV on average (53% of their mean), as an offset and not a factor, though changes within a host were good to 28%."], "members": [{"member": "(+1/0)", "HSE06": 0.34, "DD-r²SCAN": 0.35, "HISS": 0.39, "r²SCAN": 0.28}, {"member": "(0/-1)", "HSE06": 0.22, "DD-r²SCAN": 0.22, "HISS": 0.23, "r²SCAN": 0.2}], "agreement": {"margin": 0.03, "all methods": {"on_each_member's_sign": {"agree": 2, "disagree": 0}, "on_each_pair's_order": {"disagree": 0}}, "DD-r²SCAN against HSE06": {"on_each_member's_sign": {"agree": 2, "disagree": 0}, "on_each_pair's_order": {"disagree": 0}, "mean_difference": 0.005, "mean_absolute_difference_as_percent_of_the_mean_size": 1.8, "mean_absolute_difference_in_changes_between_members_as_percent_of_their_mean_size": 8.3}, "HISS against HSE06": {"on_each_member's_sign": {"agree": 2, "disagree": 0}, "on_each_pair's_order": {"disagree": 0}, "mean_difference": 0.03, "mean_absolute_difference_as_percent_of_the_mean_size": 10.7, "mean_absolute_difference_in_changes_between_members_as_percent_of_their_mean_size": 33.3}, "r²SCAN against HSE06": {"on_each_member's_sign": {"agree": 2, "disagree": 0}, "on_each_pair's_order": {"disagree": 0}, "mean_difference": -0.04, "mean_absolute_difference_as_percent_of_the_mean_size": 14.3, "mean_absolute_difference_in_changes_between_members_as_percent_of_their_mean_size": 33.3}}}, {"quantity": "the classical barrier to capturing an electron, in eV, where the level is in the gap and the curves give one under 2.5", "methods_and_checks": ["DFT, in supercells of 120 to 224 sites, with the screened hybrid HSE06, r²SCAN with 1/ε∞ of exact exchange (DD-r²SCAN), the middle-range hybrid HISS and plain r²SCAN. Each has its own band edges and its own curves, along the line between the two charges' minima. A small v is a vacancy. These missed their lab check: half of 16 in HSE06 were 0.12 to 2.3 eV where the measured activation energy is under 0.09, so a high one doesn't show that the real capture is slow."], "members": [{"member": "(+1/0)", "note": "HSE06's, DD-r²SCAN's and r²SCAN's rest on an extended curve."}, {"member": "(0/-1)", "HSE06": 0.0, "HISS": 0.03, "r²SCAN": 0.0}]}]}